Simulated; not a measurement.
{"formula": "CsTl2MoCl8", "space_group": "P2/m", "property": "magnetic ground state among collinear orders", "method": {"name": "r²SCAN+U+rVV10 (U = 2.7 eV on Mo)", "program": "dft", "known_error": "On oxides and halides with a U in our tests, it told rightly whether a magnet has a net moment or is an antiferromagnet in 158 of 184, missed measured ordered moments by 0.3 μB on average, and gave an order to 10 of 11 that really have none. Its competing phases and elements may have used any of our builds. Put on one zero, their energies agreed within 0.13 meV per atom in nine of ten, but about one magnetic run in fifty ended in another state."}, "notes": ["The moments are spins alone, and a site's is that within a sphere whose radius is about 0.4 of its atom's shortest bond. That holds only a third to three quarters of a 4d or 5d ion's spin.", "A label such as Cl2 counts that element's sites, in the structure's order.", "The values with spin–orbit coupling rest on a further run, with no atom moved and the spins started along c. All the others leave it out."], "caution": "Some of these results are doubtful; see the notes after them.", "values": {"magnetic_order": "antiferromagnetic", "kind_of_order_is_decided_in_this_method": true, "net_moment_μB_per_formula_unit": 0.0, "site_moments_μB": {"Tl": [0.17, -0.17], "Mo": [1.91, -1.91], "Cl2": [0.09, -0.09], "Cl3": [0.07, -0.07]}, "with_spin_orbit": {"sizes_of_spin_moments_μB": {"Tl": 0.17, "Mo": 1.9}}, "without_it_on_the_same_k_points": {"sizes_of_spin_moments_μB": {"Tl": 0.17, "Mo": 1.91}}, "list_of_orders": [{"order": "the ground state's order (spins opposed in all of the Mo–Mo pairs at 5.93 Å, none at 6.89 Å and all at 9.17 Å)", "energy_meV_per_magnetic_atom": -51}, {"order": "spins opposed in none of the Mo–Mo pairs at 5.93 Å, none at 6.89 Å and all at 9.17 Å", "energy_meV_per_magnetic_atom": -50}, {"order": "spins opposed in all of the Mo–Mo pairs at 5.93 Å, none at 6.89 Å and none at 9.17 Å", "energy_meV_per_magnetic_atom": -2.4}, {"order": "parallel spins", "energy_meV_per_magnetic_atom": 0}]}, "structure": {"cell": {"a": 5.915, "b": 9.195, "c": 7.058, "beta": 116.31}, "sites": [["Cs", "1a", 0, 0, 0], ["Tl", "2l", 0.5, 0.2489, 0.5], ["Mo", "1b", 0, 0.5, 0], ["Cl", "2m", 0.3642, 0, 0.6673], ["Cl", "2n", 0.4525, 0.5, 0.2156], ["Cl", "4o", 0.0253, 0.3138, 0.7636]], "relaxed_in": "r²SCAN+U+rVV10 (U = 2.7 eV on Mo)", "starting_structure": "a calculated one from the Alexandria database"}, "ground_state": {"method": "r²SCAN+U+rVV10", "program": "dft", "energy_above_hull_meV_per_atom": 114}, "notes_on_the_results": {"notes": ["By their coarse meshes of k-points, the list's energies can be several meV off.", "Spins are opposed in all of the Mo–Mo pairs at 5.91 Å and in none at 6.91 Å. The spins form alternating (1 1 −1) layers, 4.7 Å apart.", "This is the lowest state found from 13 collinear starts. The list's distances and energies, per Mo, are from rougher runs with fewer k-points, on the structure relaxed from parallel spins. With the two compared states relaxed and with the full k-points, this state lies 63 meV per Mo below parallel spins. The list leaves out further states, from +99 up. In the list, the states at −2.4 and 0 are metals.", "The electrons with a U may settle in several states, and this is the lowest that a search found in this cell.", "The gap in r²SCAN+U+rVV10 may be too narrow, but a U on Mo or W can also open a gap in a crystal that is really a metal."]}}